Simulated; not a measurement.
{"step": "Al(CH3)3* → Al(CH3)2* + CH3*", "covered_by": "hfac*, 4 in the cell, or 2.2 a nm²", "abbreviations": {"hfac": "hexafluoroacetylacetonate, C5HO2F6"}, "face": "θ-CuAl₂(001)", "about": "Part of a network of reactions for the thermal atomic layer deposition of CuAl2 on itself. The slab was cut from the crystal at rev-vdW-DF2's lattice (a = 6.044, c = 4.870 Å), and is 7.1 Å thick, with its lowest 55% of atoms held and Al outermost. In rev-vdW-DF2 it had the lowest surface energy of 29 endings of 9 low-index faces that aren't polar, each in its smallest cell, at chemical potentials midway between those of the film's equilibria with its two neighbouring solids. In rev-vdW-DF2's tests of this slab with Cl, CO and an adatom, a finer k-mesh than the energies' moved an energy of adsorption by up to 0.07 eV (5.8%), a wider cell (where the site was the same) by 0.02 eV (1.8%), and more held layers by 0.10 eV (8.0%), where the percentages are of those energies' mean size. The film is taken to be this form of the crystal, though it may grow in another, or be amorphous.", "method": "Plane-wave PAW DFT in our DFT code. rev-vdW-DF2 made the structures and vibrations, from starts that learned potentials proposed, and r²SCAN+rVV10, optB88-vdW and RPBE are single points on those structures. optB88-vdW is close kin to rev-vdW-DF2, so their agreement shows little. RPBE has no dispersion, so it binds large fragments too weakly, to the slab and to each other. A star marks what is adsorbed. Energies are electronic, with no zero-point energy unless they say so. PET-MAD ran with D3 dispersion. The slab is Al80Cu30, with its lowest 60 atoms held, in a cell of 1.83 nm² by 25 Å, with a dipole correction. Its k-mesh is 2×2 shifted for structures and 3×3 for energies, which are extrapolated from a Gaussian smearing of 0.2 eV. Each energy had a search for lower electronic states. rev-vdW-DF2's also tested for a magnet, and the other methods have spin only where it found one. In a bond or a structure the slab's atoms are marked (s) and the layer's (l), and z is from the slab's highest atom under the layer alone. Atoms count as bonded within 1.22 times the sum of their covalent radii plus 0.1 Å, and hollows of different stacking aren't told apart. Wavenumbers are with the slab held still, so by the reduced mass the stretch of a bond to one of its atoms is too low, by up to about half where that atom is much the lighter. The layer is held still too, so the stretch of a heavy atom's bond to one of its light atoms can be several times too low. The layer's copies are spectators, and whatever the equation names is added to them. Every structure has that same count, which stay whole on the slab but are arranged anew, and its energy is taken against the layer alone, as its own search arranged it, which needn't be the lowest way. What is added can squeeze the spectators into the rest of a small cell, which can cost more than on a wide face at this coverage. Only a metal atom that is added, bare or in a complex, may bond to spectators, and not if one of its ligands is their like. Any other bond to one counts as another species, and so as another step. Whether such a layer would form, or last at a process's temperature, isn't tested here. Each reactant and product is at its lowest found, in a cell of its own with the whole layer. But Al(CH3)3* was sought by landing the free molecule, so a lower form may lie behind a barrier. A path may pass through such a form, and the values still count from the given one.", "the_layer_alone_in_rev-vdW-DF2": {"copies_by_their_bonds": {"C to 1 Al; O to 1 Al; O to 2 Al": 2, "C to 1 Al; O to 2 Al (×2)": 2}}, "search": "The learned potential PET-MAD began 18 scans and 40 guesses with the bonds half made, tried tops in 64 further arrangements of the spectators, and refined the lowest. DFT tried 3 of its lowest paths, and a lower one may exist. Moves between sites, of the spectators too, are taken to be faster than the step.", "known_errors": ["Against 15 barriers of small molecules on Ru, Rh, Ir and NiAl, derived from measurements (three are those of functionals that match molecular beams, one of them RPBE), the mean absolute error was 0.41 eV (46% of the mean size) in rev-vdW-DF2, 0.50 (55%) in r²SCAN+rVV10, 0.35 (39%) in optB88-vdW and 0.16 (18%) in RPBE. On average rev-vdW-DF2 put the 7 from the gas 0.56 eV (77%) too low, the 5 splittings on the surface 0.29 eV (31%) too low and the 3 recombinations 0.28 eV (22%) too high. In rev-vdW-DF2, 29 differences between them of over 0.2 eV (0.87 on average) were 58% off, and 86% had the right sign. So rev-vdW-DF2 missed our pass mark (0.2 eV and 25%, with differences under 50% off and 85% right in sign). RPBE met it. Trends between faces are barely tested. No measured case had a halogen, a precursor or a large ligand, or was on Mo or a silicide.", "In all 26 whole reactions that were checked against tabulated enthalpies (of metal halides, carbonyls and RuO₄), all four methods put the way from the gaseous precursor to the film too far uphill, by a mean 1.6 to 1.9 eV a molecule (47% to 57% of the mean size). Their spread doesn't show this error, and how it's shared among the steps is unknown.", "That check is of clean faces. Among spectators only two values were checked, water's binding among O on Ru and CO's barrier to burning among O on Rh (with 0.44 of a layer, against the measured 0.5), and the mean absolute error was 0.18 eV (20% of the mean size) in rev-vdW-DF2, 0.33 (37%) in r²SCAN+rVV10, 0.18 (21%) in optB88-vdW and 0.27 (30%) in RPBE. These are too few for a pass.", "A lower arrangement may exist. A fragment that is no step's reactant has seldom had such a start.", "Of 161 random states and tops on covered faces, a search twice as long from another seed found one lower by over 0.1 eV for 29 (18%), by 1.12 eV at most, and only a higher one for 25. It found one for 1 of the 2 that had none.", "In 14 random cases with no spin in the narrower cells, VASP's r²SCAN+rVV10 gave the saddles' heights over their two ends within 0.008 eV of this program's on average (1.0% of their mean size), and 0.04 eV at worst."], "outcome": "The top is a saddle that was converged on DFT's forces, with a negative curvature along its mode. DFT relaxations from its two sides gave the structures before and after it. Those could stop at 0.05 eV/Å, so either may be a shelf and no true minimum.", "top_above_the_reactants_eV": {"covered": {"rev-vdW-DF2": 0.55, "r²SCAN+rVV10": 0.41, "optB88-vdW": 0.53, "RPBE": 1.29, "range": "0.88 eV, 127% of their mean size (0.14 eV without RPBE)"}, "clean": {"rev-vdW-DF2": 0.16, "r²SCAN+rVV10": 0.1, "optB88-vdW": 0.23, "RPBE": 0.29}}, "top_above_the_free_molecule_eV": {"covered": {"rev-vdW-DF2": -0.04, "r²SCAN+rVV10": -0.23, "optB88-vdW": -0.25, "RPBE": 1.51, "range": "1.76 eV, 347% of their mean size (0.21 eV without RPBE)", "signs": "differ, but only by RPBE's"}, "clean": {"rev-vdW-DF2": -0.82, "r²SCAN+rVV10": -1.03, "optB88-vdW": -0.8, "RPBE": 0.08}}, "top_above_the_products_eV": {"covered": {"rev-vdW-DF2": 1.01, "r²SCAN+rVV10": 1.06, "optB88-vdW": 0.93, "RPBE": 1.08, "range": "0.15 eV, 15% of their mean size (0.13 eV without RPBE)"}, "clean": {"rev-vdW-DF2": 0.23, "r²SCAN+rVV10": 0.16, "optB88-vdW": 0.25, "RPBE": 0.38}}, "reaction_energy_eV": {"covered": {"rev-vdW-DF2": -0.46, "r²SCAN+rVV10": -0.65, "optB88-vdW": -0.4, "RPBE": 0.21, "range": "0.86 eV, 200% of their mean size (0.25 eV without RPBE)", "signs": "differ, but only by RPBE's"}, "clean": {"rev-vdW-DF2": -0.06, "r²SCAN+rVV10": -0.05, "optB88-vdW": -0.02, "RPBE": -0.09}}, "rise_of_the_top_from_the_clean_face_eV": {"rev-vdW-DF2": 0.78, "r²SCAN+rVV10": 0.81, "optB88-vdW": 0.55, "RPBE": 1.42, "range": "0.87 eV, 98% of their mean size (0.26 eV without RPBE)", "signs": "agree"}, "rates": {"about": "By transition-state theory, at kT/h over the highest in free energy of the top and the two sides, with no tunnelling, diffusion or count of equivalent paths. Where two fragments meet, a constant is per site, and is to be multiplied by both coverages. The adsorbate's atoms vibrate harmonically on a rigid slab, with imaginary modes and those under 50 cm⁻¹ raised to that, which understates the entropy of what is loosely bound. They leave out the layer's own vibrations and the entropy of its arrangements.", "°C": [200, 300, 400], "forward": {"rev-vdW-DF2_zero_point_change_to_the_top_eV": 0.04, "rev-vdW-DF2_prefactor_over_the_top_at_300_°C_per_s": "3.1e+10", "log10_rate_constant_per_s": {"rev-vdW-DF2": [4.2, 5.3, 6.0], "r²SCAN+rVV10": [5.7, 6.5, 7.1], "optB88-vdW": [4.5, 5.5, 6.2], "RPBE": [-3.7, -1.2, 0.5], "range": [9.4, 7.7, 6.6], "range_without_RPBE": [1.5, 1.2, 1.1]}}, "backward": {"rev-vdW-DF2_zero_point_change_to_the_top_eV": 0.02, "rev-vdW-DF2_prefactor_over_the_top_at_300_°C_per_s": "2.6e+12", "log10_rate_constant_per_s": {"rev-vdW-DF2": [1.5, 3.4, 4.7], "r²SCAN+rVV10": [0.9, 2.9, 4.3], "optB88-vdW": [2.3, 4.1, 5.3], "RPBE": [0.7, 2.8, 4.2], "range": [1.6, 1.3, 1.1], "range_without_RPBE": [1.4, 1.2, 1.0]}}, "from_the_gas": {"about": "Of an ideal gas that is trapped at every collision, and then either leaves or takes this step, on 15 sites a nm². It assumes a free way to where the path begins, which may be a ready hole in the layer, so the real chance may be orders of magnitude lower.", "collisions_per_site_and_s_at_10_Pa": [9500.0, 8600.0, 8000.0], "log10_chance_per_collision_if_the_way_in_is_free": {"rev-vdW-DF2": [-7.3, -7.2, -7.0], "r²SCAN+rVV10": [-5.4, -5.5, -5.6], "optB88-vdW": [-5.2, -5.4, -5.5], "RPBE": [-23.9, -20.8, -18.6], "range": [18.7, 15.4, 13.1], "range_without_RPBE": [2.1, 1.8, 1.5]}}}, "in_rev-vdW-DF2": {"apart": {"Al(CH3)3*": "C to 1 Al", "Al(CH3)2*": "Al to 3 Al and 1 Cu; C to 1 Al", "CH3*": "C to 1 Al"}, "along_the_path": {"before": {"eV_against_the_top_on_the_structures_mesh": -0.04, "parting_Al1–C10_Å": 2.2, "bonded": "Al to 2 Al; C to 1 Al"}, "top": {"eV_against_the_top_on_the_structures_mesh": 0.0, "parting_Al1–C10_Å": 2.58, "bonded": "Al to 1 Al; C to 1 Al"}, "after": {"eV_against_the_top_on_the_structures_mesh": -0.53, "parting_Al1–C10_Å": 3.71, "bonded": "Al to 1 Al; C to 1 Al; Al to a spectator's O"}}, "at_the_top": {"bonds_to_the_slab_Å": {"Al1–Al(s)": [2.66], "C10–Al(s)": [2.02]}, "own_bonds_Å": {"Al1–C2": 1.96, "Al1–C6": 1.96}, "bader_charge_e": -0.18, "bader_charges_e": {"Al1": 1.93, "C2": -0.71, "C6": -0.7, "C10": -0.77}, "work_function_eV": {"the_layer_alone": 5.09, "with_it": 5.09}, "wavenumbers_cm-1": "68i 90 110 123 142 155 176 210 223 232 250 289 459 573 576 585 609 623 664 679 710 1157 1183 1210 1366 1386 1396 1398 1417 1440 2884 2937 2942 2987 3014 3035 3056 3060 3128", "to_the_nearest_spectators_Å": ["H8–F(l) 2.17", "H12–F(l) 2.31", "H3–F(l) 2.38"], "structure_Å": "Al1 0.00 0.00 2.26; C2 1.81 0.15 2.99; H3 1.98 -0.78 3.55; H4 1.85 0.98 3.71; H5 2.66 0.27 2.29; C6 -1.42 -0.16 3.61; H7 -1.41 -1.15 4.07; H8 -2.43 0.06 3.26; H9 -1.15 0.58 4.39; C10 -0.67 2.47 1.93; H11 -1.62 2.51 2.49; H12 -0.30 3.50 1.81; H13 0.11 2.07 2.60; Al(s) -0.31 -0.87 -0.23; Al(s) -0.81 2.05 -0.05; F(l) -3.97 1.23 2.28; F(l) 0.00 5.78 1.93; F(l) 3.96 -1.95 2.95"}}, "notes": ["Al(CH3)3* is bound differently on the clean face (Al to 2 Al; C to 1 Al), so the two faces' values are of unlike states.", "Some of the clean face's values are from a cell of another width.", "In RPBE the reactant lies above the free molecule at this structure, so barriers and rates from that state mean little there."], "doubts": ["The barrier to getting through the layer from the gas has no estimate here, and may be what limits this step."], "notes_on_the_results": {"doubts": ["CH3*, with the layer, moves an atom of the slab by about 0.81 Å, so it doesn't simply lie on the face as that was cut.", "The top, with the layer, moves an atom of the slab by about 0.76 Å, so it doesn't simply lie on the face as that was cut.", "The top is taken against the reactant's rearranged layer too."]}, "run_times": ["a search for a fragment's layers with the learned potential PET-MAD (208 atoms): 3,384 s on 16 vCPUs (AMD EPYC).", "anneals by molecular dynamics, and relaxations with a learned potential, and not DFT (166 atoms): 98 s on one shared H100.", "relaxations with a learned potential, and not DFT (166 atoms): 2 s on one shared H100.", "rev-vdW-DF2 relaxation of a slab in our DFT code, 5 runs (166 atoms): 114 to 307 s each on 16 vCPUs (AMD EPYC, Intel Xeon).", "rev-vdW-DF2 single point on a slab in our DFT code, with a search for lower electronic states, 4 runs (166 atoms): 74 to 387 s each on 16 vCPUs (AMD EPYC, Intel Xeon).", "a search for a fragment's poses with the learned potential PET-MAD (123 atoms): 1,104 s on 16 vCPUs (AMD EPYC).", "a search for a step's saddles with the learned potential PET-MAD, 2 runs (123 to 179 atoms): 968 to 4,014 s each on 16 vCPUs (AMD EPYC).", "a search for a fragment's poses among spectators with the learned potential PET-MAD (179 atoms): 2,841 s on 16 vCPUs (AMD EPYC).", "rev-vdW-DF2 search for a saddle and its ends in our DFT code, with the learned potential PET-MAD choosing the steps (179 atoms): 3,617 s on 16 vCPUs (Intel Xeon).", "r²SCAN+rVV10 single point on a slab in our DFT code, with a search for lower electronic states, 3 runs (166 to 179 atoms): 281 to 1,209 s each on 16 vCPUs (AMD EPYC, Intel Xeon).", "optB88-vdW single point on a slab in our DFT code, with a search for lower electronic states, 3 runs (166 to 179 atoms): 88 to 124 s each on 16 vCPUs (AMD EPYC).", "RPBE single point on a slab in our DFT code, with a search for lower electronic states, 3 runs (166 to 179 atoms): 89 to 180 s each on 16 vCPUs (AMD EPYC, Intel Xeon).", "a run of our DFT code that needed more memory (179 atoms): 429 s on 16 vCPUs (AMD EPYC).", "rev-vdW-DF2 single point on a slab in our DFT code, with a search for lower electronic states (179 atoms): 185 s on 32 vCPUs (AMD EPYC).", "rev-vdW-DF2 force constants of an adsorbate by finite differences in our DFT code, 3 runs (179 atoms): 667 to 5,316 s each on 16 vCPUs (AMD EPYC, Intel Xeon)."]}